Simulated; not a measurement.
{"formula": "BaCa2Si3O9", "space_group": "P-1", "property": "point defect", "of": {"defect": "F on O's site", "site": ["O", "2i", 0.4001, 0.1134, 0.2328]}, "method": {"name": "r²SCAN supercell at one k-point, searched from several starting structures in PBEsol, corrected for its size, and set against HSE06's band edges", "program": "VASP 6.6.1, with our DFT code for the band edges and the permittivity, and pydefect 0.10.1 for the correction"}, "notes": ["The remaining notes are on the crystal's structure and ground state.", "The gap in r²SCAN is typically 20 to 30% too narrow, by our tests."], "caution": "Some of these results are doubtful; see the notes after them.", "values": {"host_band_gap_eV": 6.51, "stable_charges": [1, -1], "transition_levels": [{"charges": "+1/-1", "above_valence_band_eV": 4.88, "below_conduction_band_eV": 1.63}], "formation_energy_with_fermi_level_at_valence_band_top_eV": {"+1": -2.72, "0": 2.59, "-1": 7.04}, "formation_energy_with_fermi_level_in_mid_gap_eV": 0.53, "growth_for_these_energies": {"favours_the_defect": "most", "chemical_potentials_from_elements_at_0_K_eV": {"F": -4.98, "O": -4.53}, "in_equilibrium_with": ["elemental Si", "solid CaF₂ from the Materials Project", "solid BaSi₂O₅ from the Materials Project"]}, "capture_of_a_carrier": {"charge_before": -1, "captures": "hole", "zero_phonon_line_eV": 4.45, "relaxation_energy_eV": 1.54, "mean_phonon_energy_meV": 72, "huang_rhys_factor": 21.5, "classical_barrier_to_nonradiative_capture_eV": 1.37, "emission_peak_if_radiative_eV": 2.91, "emission_width_at_300_K_eV": 0.83}}, "structure": {"cell": {"a": 6.693, "b": 6.759, "c": 9.622, "alpha": 88.28, "beta": 69.79, "gamma": 77.73}, "sites": [["Ba", "2i", 0.1691, 0.4515, 0.1514], ["Ca", "2i", 0.2261, 0.9379, 0.8277], ["Ca", "2i", 0.2749, 0.2208, 0.4891], ["Si", "2i", 0.2306, 0.7351, 0.4809], ["Si", "2i", 0.2917, 0.9413, 0.1951], ["Si", "2i", 0.3766, 0.4036, 0.7764], ["O", "2i", 0.0385, 0.6407, 0.5866], ["O", "2i", 0.138, 0.8618, 0.3548], ["O", "2i", 0.1534, 0.0087, 0.0892], ["O", "2i", 0.2275, 0.601, 0.8755], ["O", "2i", 0.2337, 0.2669, 0.7366], ["O", "2i", 0.337, 0.8729, 0.5557], ["O", "2i", 0.4001, 0.1134, 0.2328], ["O", "2i", 0.4252, 0.5454, 0.3722], ["O", "2i", 0.4826, 0.7298, 0.1242]], "relaxed_in": "r²SCAN", "starting_structure": "a measured one from the Crystallography Open Database"}, "ground_state": {"method": "r²SCAN", "program": "our DFT code", "energy_above_hull_meV_per_atom": 0, "magnetic_order": "none"}, "notes_on_the_results": {"notes": ["Charges from +1 to −1 were calculated, in a supercell of 90 atoms whose images lie 10.5 Å apart. There, at one mean-value k-point, away from Γ, VASP relaxed twelve defect structures with PBEsol, and then, with r²SCAN, the best at each charge that the defect held. A relaxation stops, often at its first step in the second functional, once it is predicted to gain under 4 meV more in the first or 8 meV in the second, and that gain is counted. One that runs out of steps may have up to 50 meV left. The size correction (after Kumagai and Oba) uses a static permittivity of 8.8 to 12.1 by axis. Of three sites it is on the one that is lowest at a charge of +1, by 0.09 and 0.94 eV in PBEsol. Its other charges were started only there, and on another site its levels may differ. Of the nine sites that O has, only three were calculated.", "Aligned by the mean electrostatic potential, HSE06's valence-band top lies 0.81 eV below r²SCAN's, and its conduction-band bottom 0.24 eV above r²SCAN's, whose gap is 5.47 eV with the supercell's settings. Unless it is said below, a deep level stays put while those edges move, so its depth changes by that edge's shift.", "The level (+1/−1) takes more than one electron at once (negative U), and there the charge 0 lies 0.43 eV higher.", "At a charge of +1, it has 1 Si at 1.67 Å and 1 Ca at 2.42 Å, where O had 1 Si at 1.61 Å and 2 Ca at 2.31 to 2.39 Å (of which 1 Ca is now 2.62 Å away). At a charge of −1, it has 2 Ca at 2.17 to 2.21 Å and 1 Ba at 2.51 Å, where O had 1 Si at 1.61 Å and 2 Ca at 2.31 to 2.39 Å (of which 1 Si is now 3.02 Å away), and lies 0.6 Å off the site, and one Si atom has moved 0.8 Å away from the defect's site.", "At a charge of −1 the defect can capture a hole from the valence-band top, which frees 4.45 eV. The atoms then move, by 3.0 amu^½ Å in mass-weighted distance, and give 1.54 eV to phonons, so the emission peaks at 2.91 eV. Of that relaxation, 0.43 eV is the correction for the cell's size, mostly for the ions' polarisation beyond it. The motion and its forces are only those within the cell. By the forces that set off that motion, the phonons' mean energy is 72 meV, and so the Huang–Rhys factor is 21. That makes the band 0.78 eV wide at half its height in the cold, and 0.83 eV at 300 K. The two states' parabolas cross 1.4 eV up, which is the classical barrier to capture without light. Any error in HSE06's gap passes into these energies. This capture is at the level (0/−1), 4.45 eV above the valence-band top and 2.06 eV below the conduction-band bottom. That isn't among the levels above, since the state at a charge of 0 misses being stable by 0.43 eV where it comes nearest. In that state, with one unpaired electron and 56% of the atoms' spin on one Si and one O, it has 2 Ca at 2.21 to 2.27 Å, 1 Ba at 2.59 Å, 1 Si at 2.62 Å and 1 O at 2.66 Å, where O had 1 Si at 1.61 Å, 2 Ca at 2.31 to 2.39 Å, 1 O at 2.66 Å and 1 Ba at 2.73 Å, and lies 0.4 Å off the site. Stiff modes rule the phonons' mean energy, so the Huang–Rhys factor is a lower bound. The hole is taken from its band's edge, though by this method it first traps itself in this crystal, by 1.13 eV, which would lower the zero-phonon line by as much. In our tests in GaN, this method's emission peaks were 0.15 to 0.9 eV too low.", "F₂ and O₂ are taken as no richer than at 1000 K and 1 bar, and all else is at 0 K. With the Fermi level less than 2.72 eV above the valence-band top its energy is below zero, so it would form until it had pushed the Fermi level back.", "Only the nearest neighbours are listed, so longer bonds may be left out. HSE06 often makes so wide a gap too narrow, by a few tenths of an eV or, in the widest, by over 2 eV, so levels may lie further from one edge or both than is given, and one just inside the true gap may be missed. The edges' error also passes into the formation energies of charged states, and of those with a shallow or localised carrier."], "on_the_method": {"known_error": "Twenty donors' levels were 0.15 eV from measured ones on average, but the seven deeper than 0.1 eV were 0.4 off and the worst 1.4; formation energies were 0.5 eV off for Schottky and Frenkel pairs, nearly all in halides, and a like calculation of neutral oxygen vacancies was 0.8 eV off."}}, "run_times": {"this_property": ["Our DFT code, r²SCAN single point (30 atoms, 24 k-points): 13 s on 4 vCPUs (AMD EPYC).", "Our DFT code, HSE06 single point with band energies (30 atoms, 18 k-points, bands at 3 k-points): 3.0 min on 16 vCPUs (AMD EPYC).", "Our DFT code, r²SCAN single point with band energies (30 atoms, 60 k-points, bands at 4 k-points): 13 s on 16 vCPUs (AMD EPYC).", "Our DFT code, r²SCAN DFPT Γ-point phonons, permittivity and Born charges with their ground state (30 atoms, 24 k-points, further k-points of its own for the field's response): 80 s on 16 vCPUs (AMD EPYC).", "pydefect, finite-size charge corrections, 12 runs: 2 to 3 s each on 4 vCPUs (AMD EPYC), summing to 25 s.", "Its runs, timed or not, include those on the perfect crystal, and any on an element, but not those behind its hull of competing phases."]}}